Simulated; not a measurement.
{"formula": "Y2AlVO6", "space_group": "P2_1/c", "property": "Bader charges", "method": {"name": "r²SCAN+U (U = 1 eV on V), with Bader's analysis of the density", "program": "our DFT code", "known_error": "In our tests on over 100 crystals, our DFT code's and VASP's mean charges of an element differed by 0.01 e in the median, and by about 0.3 e at most, in perchlorates, where our DFT code's match a calculation with all the electrons."}, "notes": ["A Bader charge is not an oxidation state: in a salt it's usually smaller, and in an alloy it also counts how the atoms share the space.", "Our own script averages the atoms' charges, and gives any maximum of the density on a bond between two like atoms of a non-metal or metalloid to those atoms.", "The remaining notes are on the crystal's structure and ground state.", "In our tests on oxides, the gap in r²SCAN with a U missed measured ones by 0.5 eV on average, and was about as often too wide as too narrow.", "r²SCAN+U can choose the wrong magnetic order, or give one to a crystal that really has none."], "caution": "The crystal's structure or ground state is in some doubt; see the notes after the results.", "structure": {"cell": {"a": 5.244, "b": 5.482, "c": 9.107, "beta": 124.97}, "sites": [["Y", "4e", 0.2314, 0.0631, 0.749], ["Al", "2a", 0, 0, 0], ["V", "2d", 0.5, 0, 0.5], ["O", "4e", 0.1319, 0.211, 0.4459], ["O", "4e", 0.2475, 0.6963, 0.4502], ["O", "4e", 0.3438, 0.0309, 0.2441]], "relaxed_in": "r²SCAN+U (U = 1 eV on V)", "starting_structure": "a calculated one from the Alexandria database"}, "values": {"mean_charges_e": {"Y": 2.23, "Al": 2.59, "V": 1.92, "O": -1.5}, "mean_basin_volumes_Å3": {"Y": 11.9, "Al": 3.1, "V": 7.6, "O": 12.1}}, "ground_state": {"method": "r²SCAN+U", "program": "our DFT code", "energy_above_hull_meV_per_atom": 6, "magnetic_order": "antiferromagnetic", "kind_of_order_is_decided_in_this_method": false}, "notes_on_the_results": {"notes": ["The remaining notes are on the crystal's structure and ground state.", "The magnetic order is undecided, since the lowest states are too close to rank with confidence.", "The gap depends on the order: in r²SCAN+U and on the same k-points, another state, with a net moment of 2.0 μB per formula unit, has a gap that is 0.19 eV narrower."]}, "run_times": {"this_property": ["Our DFT code, r²SCAN+U single point with Bader charges (40 atoms, 96 k-points, spin-polarised): 87 s on 16 vCPUs (AMD EPYC)."]}}